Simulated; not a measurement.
{"formula": "Ba3Ce2(CO3)5F2", "space_group": "C2/m", "property": "effective masses", "method": {"name": "r²SCAN+U without spin–orbit coupling or phonons, as the bare bands' conductivity masses, averaged over each edge's carriers at 300 K", "program": "The DFT code and BoltzTraP2 26.3.1"}, "notes": ["A carrier's mass is the harmonic mean over directions.", "The distance to the next band is the least at one k-point, among the states within 0.1 eV of the edge.", "A density-of-states mass is that of one band with both spins which would hold as many carriers.", "The moments are held in their order, which a real crystal may have lost at 300 K. Another order, even of nearly the same energy, can halve or double a heavy mass.", "Values are capped at 50 mₑ. A heavier mass is only rough, and the interpolation's noise can make it far too light.", "These masses can depend strongly on the U, and with the same U two codes differed by a quarter in one of our tests. Real carriers in such a crystal may hop as small polarons, which are left out.", "Coordinates of k are in the reciprocal axes of the conventional cell.", "The remaining notes are on the crystal's structure and ground state.", "In our tests on UO₂, CeO₂ and CeF₃, the gap in r²SCAN+U was about 1 to 3 eV too narrow (against the measured gaps in Chen and Kaltsoyannis, J. Phys. Chem. C 126, 11426, 2022; Lukens et al., Chemical Science, 2023; and Itoh et al., Journal of Luminescence, 2009).", "r²SCAN+U can choose the wrong magnetic order, or give one to a crystal that really has none."], "caution": "Some of these results are doubtful; see the notes after them.", "structure": {"cell": {"a": 21.415, "b": 5.088, "c": 13.222, "beta": 94.74}, "sites": [["Ba", "2a", 0, 0, 0], ["Ba", "2d", 0, 0.5, 0.5], ["Ba", "4i", 0.1858, 0, 0.5952], ["Ba", "4i", 0.3076, 0, 0.8992], ["Ce", "4i", 0.1004, 0, 0.3148], ["Ce", "4i", 0.395, 0, 0.2116], ["C", "4i", 0.0411, 0, 0.7006], ["C", "4i", 0.15, 0, 0.9601], ["C", "4i", 0.2543, 0, 0.2243], ["C", "4i", 0.3392, 0, 0.598], ["C", "4i", 0.4516, 0, 0.8535], ["O", "4i", 0.0992, 0, 0.7344], ["O", "4i", 0.1943, 0, 0.2196], ["O", "4i", 0.2055, 0, 0.0032], ["O", "4i", 0.3976, 0, 0.6319], ["O", "4i", 0.4904, 0, 0.1139], ["O", "8j", 0.0121, 0.2188, 0.6869], ["O", "8j", 0.0781, 0.2809, 0.1593], ["O", "8j", 0.1208, 0.2186, 0.9413], ["O", "8j", 0.1893, 0.2799, 0.4158], ["O", "8j", 0.2149, 0.2829, 0.7757], ["F", "4i", 0.0727, 0, 0.4846], ["F", "4i", 0.3754, 0, 0.3876]], "relaxed_in": "r²SCAN+U (U = 1 eV on Ce)", "starting_structure": "a calculated one from the Materials Project"}, "values": {"electron_mass_mₑ": "over 50", "electron_masses_by_direction_mₑ": {"along b": 44, "along c": "over 50", "normal to the bc plane": "over 50"}, "electron_density_of_states_mass_mₑ": 19, "effective_density_of_conduction_states_at_300_K_per_cm3": 2.2e+21, "conduction_bottom_at": "zone-boundary point k = (1, 0, −0.5)", "distance_to_the_next_conduction_band_of_its_spin_eV": 0.0, "distance_to_the_conduction_bottom_of_the_other_spin_eV": 0.87, "hole_mass_mₑ": "over 50", "hole_masses_by_direction_mₑ": {"at 2° from the normal to the ab plane": "over 50", "along b": "over 50", "at 2° from a": "over 50"}, "hole_density_of_states_mass_mₑ": 27, "effective_density_of_valence_states_at_300_K_per_cm3": 3.4e+21, "valence_top_at": "zone-boundary point k = (1, 0, 0)", "distance_to_the_next_valence_band_of_its_spin_eV": 0.0, "distance_to_the_valence_top_of_the_other_spin_eV": 1.75}, "ground_state": {"method": "r²SCAN+U", "program": "dft", "energy_above_hull_meV_per_atom": 1, "magnetic_order": "ferromagnetic", "kind_of_order_is_decided_in_this_method": false}, "notes_on_the_results": {"notes": ["The conduction band comes within 0.02 eV of its bottom at the zone-boundary point k = (1, 0, 0) too.", "Electrons, whose edge lies at the zone-boundary point k = (1, 0, −0.5): 43.7 mₑ along b, 1300 along c and 6000 normal to the bc plane, with a harmonic mean of 130. Their band comes within 0.02 eV of that edge at the zone-boundary point k = (1, 0, 0), where the gap counts as direct. Their density-of-states mass, that of one band with both spins which would hold as many carriers as all their valleys do, is 19.5 mₑ. At the edge's own wavevector, the next band of its spin lies 0.01 eV higher. Among the states within 0.1 eV of the edge, that vertical distance falls to zero. The other spin's edge lies about 0.87 eV higher.", "Holes, whose edge lies at the zone-boundary point k = (1, 0, 0): 3600 mₑ at 2° from the normal to the ab plane, 6500 along b and 32000 at 2° from a, with a harmonic mean of 6400. Their density-of-states mass, that of one band with both spins which would hold as many carriers as all their valleys do, is 26.6 mₑ. At the edge's own wavevector, the next band of its spin lies 0.01 eV lower. Among the states within 0.1 eV of the edge, that vertical distance falls to zero. The other spin's edge lies about 1.75 eV lower.", "HSE06 puts the valence top at zone-boundary point k = (1, 0, −0.5), so the holes' masses may differ from these.", "The gap of these bands, 1.99 eV, is well under HSE06's, 4.71, so their edges may be other states than the real ones, or have other shapes.", "The conduction band may be cerium's 4f, which r²SCAN misplaces.", "The remaining notes are on the crystal's structure and ground state.", "The magnetic order is undecided, since the lowest states are too close to rank with confidence."], "on_the_method": {"known_error": "We have no test on magnets or on bands as narrow as its electrons' and holes', whose masses depend strongly on the functional and the U, and whose real carriers often hop as small polarons."}}, "run_times": {"this_property": ["r²SCAN+U single point with band energies, 5 runs (54 atoms, 60 k-points, spin-polarised): from 4.6 min (bands at 2 k-points) to 14 min (bands at 320 k-points) on 16 vCPUs (AMD EPYC), summing to 41 min.", "BoltzTraP2, band interpolation and Boltzmann transport (54 atoms, 16 bands, 29 irreducible k-points): 4 s on 4 vCPUs (Intel Xeon).", "Together these used 11 vCPU-hours."]}}